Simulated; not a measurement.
{"title": "Cl* + H* → HCl(g), at neighbouring atoms of two dimers in one row (Si–Cl and Si–H) on Si(001)-2×1, with one P atom in the nearest like top site that isn't bonded to the site", "sort": "recombinative desorption", "process": "epitaxy on Si from the vapour, or its doping, pretreatment or contamination", "equation": "Cl* + H* → HCl(g)", "surface": "Si(001)-2×1, with one P atom in the nearest like top site that isn't bonded to the site: rows of dimers, eight to a cell. It is clean but for the reacting site. The site is neighbouring atoms of two dimers in one row (Si and Si), of which the first bears Cl and the second H. In the equation, * marks a group on the surface.", "series": [{"series": "recombinative desorption, as a guest atom changes (reaction: Cl* + H* → HCl(g); crystal: Si; face: (001)-2×1; cover of the other sites: none; at neighbouring atoms of two dimers in one row (Si–Cl and Si–H))", "what_changes": "a guest atom", "here": "with one P atom in the nearest like top site that isn't bonded to the site"}, {"series": "recombinative desorption, as the reaction changes (crystal: Si; face: (001)-2×1; cover of the other sites: none; site: neighbouring atoms of two dimers in one row; a guest atom: with one P atom in the nearest like top site that isn't bonded to the site)", "what_changes": "the reaction", "here": "Cl* + H* → HCl(g), at neighbouring atoms of two dimers in one row (Si–Cl and Si–H)"}, {"series": "recombinative desorption, as the site changes (reaction: Cl* + H* → HCl(g); crystal: Si; face: (001)-2×1; cover of the other sites: none; a guest atom: with one P atom in the nearest like top site that isn't bonded to the site)", "what_changes": "the site", "here": "at neighbouring atoms of two dimers in one row (Si–Cl and Si–H)"}, {"series": "recombinative desorption, as the cover of the other sites changes (reaction: Cl* + H* → HCl(g); crystal: Si; face: (001)-2×1; a guest atom: with one P atom in the nearest like top site that isn't bonded to the site; at neighbouring atoms of two dimers in one row (Si–Cl and Si–H))", "what_changes": "the cover of the other sites", "here": "none"}], "method": {"slab": "The slab has 7 atomic layers, and was built at the bulk's r²SCAN+rVV10 lattice constants. Its lowest two layers are held, as is the underside's ending of H. The top's reconstruction and cover were chosen, and weren't tested against others. For this record DFT relaxed all but the 64 held atoms of the slab's 146 (Si₁₁₁PH₃₃Cl), in a periodic cell of 15.37 by 15.37 Å at 90° (2.36 nm²) that is 22.5 Å high.", "dft": "Plane-wave PAW DFT in our DFT code, with a cutoff of 510 eV (around which the plane waves fade out), the single k-point (0.25, 0.25), Gaussian smearing of 0.02 eV and a dipole correction. Each gas is one molecule in a box, at the same cutoff. Structures were converged on r²SCAN+rVV10's own forces, to 0.03 eV/Å unless a doubt says otherwise, by our optimiser, in which a learned potential only chooses the next point. Each energy is then a single point with a search for lower electronic states, magnetic ones included. The values in HSE06-D3(BJ), rev-vdW-DF2 and RPBE are such single points on r²SCAN+rVV10's structures, and not those methods' own minima or saddles. RPBE has no dispersion term, so can put a state that dispersion binds, as it does a large adsorbed molecule, far too high.", "search": "Paths were searched with the potential PET-MAD (PET-MAD-S 1.6, learned from r²SCAN without spin), with D3(BJ) added. From 1 choice of reacting atoms it relaxed 95 poses with the bonds half made, tried to climb from 1 of them to saddles, and drove the bonds from 10 other starts, and found 9 paths, repeats included. 2 of the lowest paths were then tried in DFT. The record gives one that runs downhill from the gas if there is one, and otherwise the lowest, preferring those without side reactions. A lower path, or another reaction altogether, may exist.", "zero_point_terms": "They are harmonic, from the vibrations of 9 atoms at and around the reacting bonds, with all the others held. Each is for r²SCAN+rVV10's own states, and needn't suit a method whose value is between others."}, "known_errors": ["This sort of step missed our check against measurements. Against 6 measured barriers to the desorption of H₂ from Si, Ge and diamond, and of HCl and HBr from Ge, with zero-point terms added and the lowest of our mechanisms for each, r²SCAN+rVV10 was off by 0.33 eV on average (15% of their mean size), and too high in 4. On the same structures the error was 0.34 eV (15%) in HSE06-D3(BJ), 0.43 eV (19%) in rev-vdW-DF2, 0.49 eV (21%) in RPBE. Of 8 differences over 0.3 eV between those cases, r²SCAN+rVV10 had the right sign in 8, and was off by 0.63 eV (39%) on average. Most of the references rest on desorption peaks with an assumed prefactor, and are uncertain by about 15%. The largest misses, on diamond, are each for one mechanism. ", "In 94 random steps of this kind, a second search with two to four times the tries found a path more than 0.1 eV lower, or one with no barrier, in 6, where barriers averaged 1.0 eV. Six slower ones hadn't ended, and neither search can find a mechanism that wasn't among its routes.", "On our structures, mostly of non-metals, VASP's single points repeated 133 of r²SCAN+rVV10's barriers to 0.008 eV on average (1% of their mean size), and 159 reaction energies to 0.012 eV (1%). A finer k-mesh moved such values by under 0.01 eV on average (under 1%), and by 0.17 eV at most.", "Energies are electronic ones, extrapolated to no smearing, with no zero-point, thermal or entropy terms and no spin–orbit coupling. They hold for this slab and coverage, and the slab's size wasn't varied for this case."], "doubts": ["Some of these results are doubtful; see the notes after them."], "reacting_bonds": {"site_and_mechanism": "the two groups join and leave", "bonds_to_form": ["Cl146–H145"], "bonds_to_break": ["Si15–H145"], "bonds_free_to_break_or_stay": ["Si11–Cl146"]}, "outcome": "No saddle was found. The atoms were dragged into the product's bonding, and fell out of it when they were let go. So as far as it was followed, the step needs only the rise to the products apart. The rest of the way to the gas wasn't calculated.", "values": [{"quantity": "rise with no saddle", "definition": "The energy of the products apart less that of the surface before the step. r²SCAN+rVV10 found no saddle on the way. The other methods didn't test for one.", "eV": {"r²SCAN+rVV10": 2.86, "HSE06-D3(BJ)": 2.74, "rev-vdW-DF2": 2.43, "RPBE": 2.12}, "agreement": "The slab's 3 methods with dispersion span 0.43 eV, or 15% of r²SCAN+rVV10's value.", "zero_point_term_to_add_eV": {"r²SCAN+rVV10": -0.08}}, {"quantity": "reaction energy", "definition": "The energy of the products apart less that of the surface before the step. It's negative where the step releases energy. The surface after is the lowest of 3 relaxed forms.", "eV": {"r²SCAN+rVV10": 2.86, "HSE06-D3(BJ)": 2.74, "rev-vdW-DF2": 2.43, "RPBE": 2.12}, "agreement": "The slab's 3 methods with dispersion agree on the sign, and span 0.43 eV, or 15% of r²SCAN+rVV10's value. RPBE, without dispersion, has the same sign as r²SCAN+rVV10.", "zero_point_term_to_add_eV": {"r²SCAN+rVV10": -0.08}}], "notes": ["HSE06-D3(BJ)'s values are less sure, since the program warned of the surface before the step and the surface after the step (dispersion reference change)."], "states": {"about": "All of these are r²SCAN+rVV10's, unless a key names another method. An atom's number is its place in the cell, and a bonded neighbour is any atom within about 1.3 times the sum of the covalent radii, which at a saddle can be a mere contact. Energies count from the surface before the step, with any arriving gas far away. Stiff vibrations are the harmonic ones above 1300 cm⁻¹, of the atoms around the reacting bonds alone. Bader's charges are left out where their basins were doubtful, and on a slab with covalent bonds between like atoms, where their signs can mislead. Löwdin's are on another scale, and are too positive by the electrons that their orbitals miss, as their mean shows. Atoms' moments are Hirshfeld's. A slab's gap and edges are those of the whole thin slab at its k-points, surface states and underside included, so they aren't the material's own. Those points omit Γ, so they can overstate even the slab's gap, and serve only to compare states. Where a molecule has no bound empty level, its LUMO is a state of its box. The dipole is the whole cell's, and is positive where its positive end is on top.", "in_order": [{"state": "the surface before the step", "is": "a minimum", "energy_eV": 0.0, "lengths_Å": {"Cl146–H145": 3.91, "Si15–H145": 1.49, "Si11–Cl146": 2.08}, "stiff_vibrations_per_cm": [2172], "bonded_neighbours_Å": {"Si11": "Cl146 2.08, Si27 2.37, Si23 2.37, Si12 2.40", "Si15": "H145 1.49, Si27 2.37, Si31 2.37, Si16 2.40", "H145": "Si15 1.49", "Cl146": "Si11 2.08"}, "loewdin_charges_e": {"Si11": 0.38, "Si15": 0.17, "H145": -0.03, "Cl146": -0.24, "mean of all atoms": 0.04}, "moments_muB": {"cell": 1.0, "Si16": 0.56, "Si8": 0.54, "Si12": -0.53}, "gap_eV": {"r²SCAN+rVV10": 0.61, "HSE06-D3(BJ)": 0.97}, "band_edges_from_the_vacuum_eV": {"r²SCAN+rVV10": {"highest_filled": -5.35, "lowest_empty": -4.73}, "HSE06-D3(BJ)": {"highest_filled": -5.5, "lowest_empty": -4.53}}, "dipole_e_Å": -0.36}, {"state": "the path's start", "is": "a minimum", "energy_eV": 0.0, "lengths_Å": {"Cl146–H145": 3.92, "Si15–H145": 1.49, "Si11–Cl146": 2.08}}, {"state": "the path's end", "is": "no minimum, but the point to which the atoms were dragged", "energy_eV": 2.31, "lengths_Å": {"Cl146–H145": 1.61, "Si15–H145": 2.12, "Si11–Cl146": 2.22}}, {"state": "the surface after the step", "is": "a minimum", "bonded_neighbours_Å": {"Si11": "Si12 2.31, Si27 2.39, Si23 2.40", "Si15": "Si16 2.34, Si31 2.34, Si27 2.34"}, "loewdin_charges_e": {"Si11": -0.13, "Si15": 0.24, "mean of all atoms": 0.04}, "moments_muB": {"cell": 1.0, "Si8": 0.55}, "gap_eV": {"r²SCAN+rVV10": 0.59, "HSE06-D3(BJ)": 0.95}, "band_edges_from_the_vacuum_eV": {"r²SCAN+rVV10": {"highest_filled": -5.33, "lowest_empty": -4.73}, "HSE06-D3(BJ)": {"highest_filled": -5.48, "lowest_empty": -4.53}}, "dipole_e_Å": -0.34}, {"state": "the leaving gas", "is": "a molecule of HCl", "lengths_Å": {"Cl146–H145": 1.28}, "stiff_vibrations_per_cm": [2972], "bonded_neighbours_Å": {"H145": "Cl146 1.28", "Cl146": "H145 1.28"}, "loewdin_charges_e": {"H145": 0.28, "Cl146": -0.19, "mean of all atoms": 0.05}, "homo_lumo_gap_eV": {"r²SCAN+rVV10": 7.77, "HSE06-D3(BJ)": 8.29}}]}, "structures": {"about": "Positions in Å of the reacting groups and the atoms that hold them, with the vacuum along +z. The slab is periodic in its plane, so two bonded atoms may be printed a cell apart. The minima and saddles are r²SCAN+rVV10's.", "the path's start": "Si11 8.37 7.64 14.94; Si12 10.77 7.69 14.93; Si15 8.35 11.54 15.00; Si16 10.75 11.52 14.95; Si23 7.82 5.67 13.74; Si27 7.77 9.60 13.77; Si31 7.79 13.51 13.81; H145 7.85 11.51 16.40; Cl146 7.59 7.64 16.87", "the surface after the step": "Si11 8.27 7.62 15.20; Si12 10.49 7.72 14.54; Si15 8.66 11.53 14.56; Si16 10.89 11.53 15.28; Si23 7.84 5.74 13.78; Si27 7.78 9.49 13.81; Si31 7.78 13.57 13.81"}, "notes_on_the_results": {"doubts": ["Another proposed path, which might be lower, came to nothing in DFT. It reacted in another way first."]}, "run_times": ["relaxations with the learned potential PET-MAD and D3(BJ) (146 atoms): 82 s on 8 vCPUs (AMD EPYC).", "r²SCAN+rVV10 relaxation in our DFT code, with the learned potential PET-MAD choosing the steps, 6 runs (144 to 146 atoms): 255 to 506 s each on 16 vCPUs (AMD EPYC).", "r²SCAN+rVV10 single point in our DFT code, with a search for lower electronic states, 8 runs (144 to 146 atoms): 107 to 415 s each on 16 vCPUs (AMD EPYC).", "search for the step's paths with the learned potential PET-MAD and D3(BJ) (146 atoms): 1,752 s on 16 vCPUs (AMD EPYC).", "r²SCAN+rVV10 search for saddles and their ends in our DFT code, with the learned potential PET-MAD choosing the steps (146 atoms): 20,770 s on 16 vCPUs (AMD EPYC).", "r²SCAN+rVV10 relaxation of a molecule in our DFT code, with the learned potential PET-MAD choosing the steps (2 atoms): 16 s on 8 vCPUs (AMD EPYC).", "r²SCAN+rVV10 single point of a molecule in our DFT code, with a search for lower electronic states (2 atoms): 23 s on 8 vCPUs (Intel Xeon).", "rev-vdW-DF2 single point of a molecule in our DFT code, with a search for lower electronic states (2 atoms): 21 s on 8 vCPUs (AMD EPYC).", "RPBE single point of a molecule in our DFT code, with a search for lower electronic states (2 atoms): 13 s on 8 vCPUs (AMD EPYC).", "HSE06-D3(BJ) single point of a molecule in our DFT code, with a search for lower electronic states (2 atoms): 20 s on 8 vCPUs (AMD EPYC).", "rev-vdW-DF2 single point in our DFT code, with a search for lower electronic states, 2 runs (144 to 146 atoms): 101 to 183 s each on 16 vCPUs (AMD EPYC).", "RPBE single point in our DFT code, with a search for lower electronic states, 2 runs (144 to 146 atoms): 118 to 178 s each on 16 vCPUs (AMD EPYC).", "HSE06-D3(BJ) single point in our DFT code, with a search for lower electronic states, 2 runs (144 to 146 atoms): 20 to 21 s each on one H200.", "r²SCAN+rVV10 force constants by finite differences in our DFT code, 2 runs (144 to 146 atoms): 1,537 to 1,572 s each on 16 vCPUs (AMD EPYC).", "r²SCAN+rVV10 force constants by finite differences in our DFT code (2 atoms): 39 s on 8 vCPUs (AMD EPYC)."]}